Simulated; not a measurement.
{"formula": "Ca3Mn2Cu2As4", "space_group": "P-3m1", "property": "orbital make-up of the electronic states", "method": {"name": "r²SCAN, with Löwdin's projections of the states", "program": "our DFT code", "known_error": "In our tests on 61 crystals, our DFT code and VASP agreed within 0.05 eV on a centre and 1 point on a share nine times in ten, but another choice of orbitals often changes a share by 10 to 60% of itself, and typically moves a centre by 0.1 eV, or by 0.3 for an early metal's d and 0.7 for a metal's p."}, "notes": ["Our DFT code projects the states on free atoms' orbitals, made orthogonal by Löwdin's method, and our own script averages over energy, so counts and shares are approximate.", "A shell's centre is the mean energy of the middle 80% of its filled states, over all its element's atoms, and its marks are the means around their 10% and 90% points. Its count includes its share of the bonds, so a formally empty shell has one too.", "Energies are from the valence-band top, and states are counted down to −12 eV, or −17 for As 4s and As 4p. A shell may have gaps between its marks, so its centre is a mean and needn't be a level. Weight in a distant band can pull a mark far out, and the centre too.", "The shares of the highest filled and the lowest empty state are means over any states that are degenerate with them. Those within 0.3 eV can differ, since a flatter band nearby can outweigh that state.", "The rest of the states lies in shells that aren't named, such as most elements' outer s, or in no orbital, as between the atoms. Most metals' empty p shells aren't projected on, so their neighbours' counts and shares take in part of that weight.", "The empty d shell of Ca is projected on for the shares, and not for the counts.", "The d shell of Ca is wide enough to take in part of the neighbours' states, so its weight in the filled states can be too high.", "The remaining notes are on the crystal's structure and ground state.", "A non-collinear magnetic order, of which none was calculated, may be lower.", "r²SCAN can choose the wrong magnetic order, or give one to a crystal that really has none."], "caution": "The crystal's structure or ground state is in some doubt; see the notes after the results.", "values": {"filled_shells": {"Mn 3d": {"electrons_per_atom": 5.5, "centre_eV": -3.95, "lower_mark_eV": -5.1, "upper_mark_eV": -2.1}, "Cu 3d": {"electrons_per_atom": 9.8, "centre_eV": -3.5, "lower_mark_eV": -4.4, "upper_mark_eV": -2.3}, "As 4s": {"electrons_per_atom": 1.7, "centre_eV": -11.66, "lower_mark_eV": -12.1, "upper_mark_eV": -8.8}, "As 4p": {"electrons_per_atom": 4.7, "centre_eV": -3.47, "lower_mark_eV": -5.5, "upper_mark_eV": -1.6}}, "shares_within_0.3_eV_of_the_valence_band_top_percent": {"As 4p": 58, "Cu 3d": 18, "Mn 3d": 12, "Ca 3d": 7, "the rest": 5}, "shares_within_0.3_eV_of_the_conduction_band_bottom_percent": {"Mn 3d": 48, "Ca 3d": 32, "As 4p": 3, "Cu 3d": 1, "the rest": 16}, "shares_of_the_highest_filled_state_percent": {"As 4p": 62, "Cu 3d": 18, "Mn 3d": 12, "Ca 3d": 3, "the rest": 5}, "shares_of_the_lowest_empty_state_percent": {"Mn 3d": 39, "Ca 3d": 39, "As 4p": 2, "Cu 3d": 1, "the rest": 19}}, "structure": {"cell": {"a": 4.181, "c": 14.942}, "sites": [["Ca", "1a", 0, 0, 0], ["Ca", "2c", 0, 0, 0.2652], ["Mn", "2d", "1/3", "2/3", 0.4447], ["Cu", "2d", "1/3", "2/3", 0.8662], ["As", "2d", "1/3", "2/3", 0.1324], ["As", "2d", "1/3", "2/3", 0.6134]], "relaxed_in": "r²SCAN", "starting_structure": "a calculated one from the Alexandria database"}, "ground_state": {"method": "r²SCAN", "program": "our DFT code", "energy_above_hull_meV_per_atom": 1, "magnetic_order": "antiferromagnetic"}, "notes_on_the_results": {"notes": ["The remaining notes are on the crystal's structure and ground state.", "Calculated moments can open a gap as narrow as this crystal's in one that is really a metal, as r²SCAN's do in TaSe₂, though a real gap may also be wider."]}, "run_times": {"this_property": ["Our DFT code, r²SCAN single point with density of states, 2 runs (11 atoms, 300 k-points, 900-point k-mesh for the density of states, spin-polarised): 83 to 84 s each on 16 vCPUs (AMD EPYC).", "Of these, the runs added for the analysis of the shells (methods run: r²SCAN) used 22 vCPU-minutes.", "Of these, the runs added for the analysis of the band edges (methods run: r²SCAN) used 22 vCPU-minutes.", "A calculation may also rest on runs that weren't added for it."]}}